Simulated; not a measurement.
{"formula": "SrCaTeSe", "space_group": "R3m", "property": "point defect", "of": {"defect": "Te vacancy"}, "method": {"name": "DD-RSH-CAM supercell at one k-point, with the atoms held where r²SCAN+rVV10 left them after a search in PBEsol, and corrected for its size", "program": "VASP 6.6.1, with our DFT code for the band gap and the permittivities, and pydefect 0.10.1 for the correction", "known_error": "Seven anion vacancies' levels were 0.2 eV from measured ones on average."}, "notes": ["Charges from +2 to 0 were calculated, in a supercell of 48 atoms whose images lie 11.8 Å apart. There, at one mean-value k-point, away from Γ, VASP relaxed seven defect structures with PBEsol, and then, with r²SCAN+rVV10, the best at each charge that the defect held. A relaxation stops, often at its first step in the second functional, once it is predicted to gain under 4 meV more in the first or 8 meV in the second, and that gain is counted. One that runs out of steps may have up to 50 meV left. The size correction (after Kumagai and Oba) uses a static permittivity of 10.8 to 10.9 by axis.", "The remaining notes are on the crystal's structure and ground state.", "The gap in r²SCAN+rVV10 is typically 20 to 30% too narrow, by our tests.", "With spin–orbit coupling a gap in r²SCAN+rVV10 is usually too narrow, so it needn't be nearer the real one than the gap without."], "caution": "Some of these results are doubtful; see the notes after them.", "values": {"host_band_gap_eV": 2.91, "stable_charges": [2, 1, 0], "further_charges_may_be_stable": true, "transition_levels": [{"charges": "+2/+1", "above_valence_band_eV": 1.53, "below_conduction_band_eV": 1.38}, {"charges": "+1/0", "above_valence_band_eV": 2.37, "below_conduction_band_eV": 0.54}]}, "structure": {"cell": {"a": 4.442, "c": 21.86}, "sites": [["Sr", "3a", 0, 0, 0], ["Ca", "3a", 0, 0, 0.4895], ["Te", "3a", 0, 0, 0.2401], ["Se", "3a", 0, 0, 0.7486]], "relaxed_in": "r²SCAN+rVV10", "starting_structure": "a calculated one from the Alexandria database"}, "ground_state": {"method": "r²SCAN+rVV10", "program": "our DFT code", "energy_above_hull_meV_per_atom": 42, "magnetic_order": "none"}, "notes_on_the_results": {"notes": ["VASP then ran DD-RSH-CAM on three of the defect's structures and on the perfect cell, with the atoms held. Those are the states that were stable in r²SCAN or might become so, and the hybrid hasn't tested any other charge. The valence-band top is the perfect cell's highest level, moved by r²SCAN's step from its k-point to the true top, and the gap of 2.9 eV is DD-RSH-CAM's by our DFT code. These values leave out spin–orbit coupling, which narrows the ground state's gap by 0.24 eV. DD-RSH-CAM's share of exact exchange falls from 100% at short range to 19% at long range, which is the inverse of the crystal's electronic permittivity, and is half way between at 0.4 Å.", "As the Fermi level rises through the gap, the defect's charge goes from +2 to +1, then 0. (+2/+1) lies 1.53 eV above the valence-band top and 1.38 eV below the conduction-band bottom. (+1/0) lies 2.37 eV above the valence-band top and 0.54 eV below the conduction-band bottom. No negative state was found to be stable in the gap.", "Counting from the valence-band top, the study from r²SCAN+rVV10's energies, in HSE06's gap of 2.4 eV, has (+2/+1) at 1.13 eV; (+1/0) at 2.08 eV. That puts (+2/+1) 1.28 eV and (+1/0) 0.33 eV below HSE06's conduction-band bottom.", "At a charge of +2, its 3 nearest Ca (at first 3.15 Å away) move about 0.25 Å outwards, and its 3 nearest Sr (at first 3.28 Å away) move about 0.2 Å outwards. At a charge of +1, with one unpaired electron and 66% of the atoms' spin on three Sr, three Ca and two Te, its 3 nearest Ca (at first 3.15 Å away) move about 0.1 Å outwards, and its 3 nearest Sr (at first 3.28 Å away) move by under 0.05 Å on average. At a charge of 0, its 3 nearest Ca (at first 3.15 Å away) move about 0.1 Å inwards, and its 3 nearest Sr (at first 3.28 Å away) move about 0.1 Å inwards.", "No run was made at a negative charge, since the search stops where PBEsol shows no level of the defect's own for more electrons, so such a state isn't ruled out."]}, "run_times": {"this_property": ["Our DFT code, r²SCAN DFPT permittivity and Born charges with their ground state (4 atoms, 108 k-points, further k-points of its own for the field's response): 37 s on 4 vCPUs (AMD EPYC).", "Our DFT code, RPA@r²SCAN dielectric matrix at one q-point with its ground state (4 atoms, 4 k-points, 1,118 empty bands, 150 eV screening cutoff): 5 s on 16 vCPUs (AMD EPYC).", "Our DFT code, DD-RSH-CAM single point (4 atoms, 108 k-points): 13 s on 16 vCPUs (AMD EPYC).", "Our DFT code, r²SCAN single point, 2 runs (4 atoms): 6 s (108 k-points) and 10 s (338 k-points) on 4 vCPUs (AMD EPYC).", "Our DFT code, r²SCAN single point with band energies, 2 runs (4 atoms, 108 k-points): 8 s (bands at 8 k-points) and 13 s (bands at 69 k-points) on 4 vCPUs (AMD EPYC).", "Our DFT code, HSE06 single point (4 atoms, 108 k-points): 14 s on 16 vCPUs (AMD EPYC).", "Our DFT code, r²SCAN single point with band energies (4 atoms, 196 k-points, bands at 4 k-points): 7 s on 4 vCPUs (AMD EPYC).", "Our DFT code, r²SCAN DFPT Γ-point phonons, permittivity and Born charges with their ground state (4 atoms, 108 k-points, further k-points of its own for the field's response): 47 s on 4 vCPUs (AMD EPYC).", "pydefect, finite-size charge corrections, 8 runs: 2 to 3 s each on 4 vCPUs, summing to 19 s.", "Its runs, timed or not, include those on the perfect crystal, and the semilocal search for the defect's structures."]}}